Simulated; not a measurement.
{"formula": "Ba4Zr3O10", "space_group": "I4/mmm", "property": "phonon spectrum", "method": {"name": "harmonic phonons by finite displacements in r²SCAN", "program": "The DFT code for the forces and phonopy 4.13 for the interpolation, with our own scripts for the force constants and sums", "known_error": "In our tests of r²SCAN on insulators without moments, the highest optical frequency at Γ, without any longitudinal shift, was typically 1.3% from the measured one (91 crystals) and the entropy at 298 K 1.2% (62), with nine in ten within about 6 and 4%, but one soft polar mode was 30% too low."}, "notes": ["The force constants are from frozen waves at 10 distinct wavevectors, on a superlattice that is at least 11 Å across.", "The LO–TO splitting is from Born charges and ε∞ found by perturbation theory with r²SCAN.", "The sums over the modes are given whether or not the crystal survives to each temperature, and leave out anharmonicity and thermal expansion.", "An instability between the calculated wavevectors could be missed, as could a weak one to a uniform strain.", "The Debye temperature is that of a Debye spectrum with the same mean frequency, and can lie far from the usual one, which rests on the sound waves.", "The dispersion's lines are in the reciprocal axes of the conventional cell, and run from Γ up to the wave that doubles the primitive cell. At ζ = 0 the longitudinal modes have their shift for that direction.", "Wavevectors q are in the reciprocal axes of the conventional cell.", "The remaining notes are on the crystal's structure and ground state.", "The gap in r²SCAN is typically 20 to 30% too narrow, by our tests."], "structure": {"cell": {"a": 4.204, "c": 30.258}, "sites": [["Ba", "4e", 0, 0, 0.2963], ["Ba", "4e", 0, 0, 0.4311], ["Zr", "2a", 0, 0, 0], ["Zr", "4e", 0, 0, 0.1399], ["O", "4c", 0, 0.5, 0], ["O", "4e", 0, 0, 0.0695], ["O", "4e", 0, 0, 0.2089], ["O", "8g", 0, 0.5, 0.139]], "relaxed_in": "r²SCAN", "starting_structure": "a calculated one from the Alexandria database"}, "values": {"has_imaginary_modes": false, "highest_frequency_cm-1": 790, "optical_frequencies_at_gamma_cm-1": [56, 56, 64, 64, 81, 81, 106, 106, 110, 115, 115, 116, 124, 124, 129, 143, 169, 178, 178, 197, 197, 203, 203, 206, 214, 214, 214, 214, 217, 222, 222, 238, 245, 254, 254, 265, 399, 426, 458, 489, 489, 497, 497, 500, 500, 557, 655, 697], "frequencies_at_zone_boundary_cm-1": {"q = (0, 0, 1)": [29, 29, 39, 39, 61, 73, 73, 73, 78, 78, 104, 104, 117, 117, 123, 123, 133, 138, 143, 180, 180, 185, 192, 192, 203, 203, 205, 213, 213, 213, 213, 217, 226, 226, 239, 245, 253, 253, 385, 408, 422, 489, 489, 497, 497, 500, 500, 557, 617, 684, 697], "q = (1/2, 1/2, 0)": [36, 45, 56, 69, 77, 84, 86, 87, 87, 91, 94, 97, 97, 100, 107, 110, 112, 114, 147, 151, 169, 184, 195, 206, 221, 275, 297, 297, 306, 306, 328, 328, 332, 332, 356, 356, 366, 366, 373, 385, 401, 435, 448, 491, 518, 540, 547, 548, 771, 778, 790], "q = (1/2, 0, 1/2)": [79, 79, 80, 81, 81, 82, 86, 87, 94, 95, 103, 103, 123, 133, 135, 135, 144, 154, 179, 187, 197, 202, 202, 214, 224, 226, 232, 236, 248, 266, 269, 276, 278, 297, 307, 333, 338, 379, 379, 418, 430, 460, 471, 472, 482, 486, 510, 533, 721, 733, 753]}, "dispersion_cm-1": {"(ζ, 0, 0)": {"ζ = 0": [0, 0, 0, 56, 56, 64, 64, 81, 81, 106, 110, 115, 115, 116, 124, 124, 129, 140, 143, 169, 178, 183, 197, 197, 203, 206, 210, 214, 214, 214, 217, 221, 222, 238, 245, 254, 254, 265, 381, 399, 426, 458, 489, 489, 497, 497, 500, 557, 655, 669, 697], "ζ = 1/2": [79, 79, 79, 81, 81, 83, 86, 87, 92, 96, 101, 107, 123, 125, 135, 143, 144, 152, 181, 184, 197, 202, 202, 214, 225, 226, 232, 236, 246, 266, 269, 276, 278, 298, 306, 333, 338, 378, 380, 417, 430, 459, 471, 472, 482, 486, 510, 533, 721, 733, 753], "ζ = 1": [29, 29, 39, 39, 61, 73, 73, 73, 78, 78, 104, 104, 117, 117, 123, 123, 133, 138, 143, 180, 180, 185, 192, 192, 203, 203, 205, 213, 213, 213, 213, 217, 226, 226, 239, 245, 253, 253, 385, 408, 422, 489, 489, 497, 497, 500, 500, 557, 617, 684, 697]}, "(ζ, ζ, 0)": {"ζ = 0": [0, 0, 0, 56, 56, 64, 64, 81, 81, 106, 110, 115, 115, 116, 124, 124, 129, 140, 143, 169, 178, 183, 197, 197, 203, 206, 210, 214, 214, 214, 217, 221, 222, 238, 245, 254, 254, 265, 381, 399, 426, 458, 489, 489, 497, 497, 500, 557, 655, 669, 697], "ζ = 1/4": [68, 74, 75, 79, 80, 80, 88, 90, 91, 96, 96, 119, 125, 137, 140, 145, 146, 148, 150, 161, 178, 180, 186, 194, 222, 240, 243, 252, 256, 273, 275, 276, 286, 286, 315, 323, 334, 349, 378, 405, 410, 447, 484, 501, 518, 521, 525, 527, 730, 737, 754], "ζ = 1/2": [36, 45, 56, 69, 77, 84, 86, 87, 87, 91, 94, 97, 97, 100, 107, 110, 112, 114, 147, 151, 169, 184, 195, 206, 221, 275, 297, 297, 306, 306, 328, 328, 332, 332, 356, 356, 366, 366, 373, 385, 401, 435, 448, 491, 518, 540, 547, 548, 771, 778, 790]}, "(0, 0, ζ)": {"ζ = 0": [0, 0, 0, 56, 56, 64, 64, 81, 81, 106, 106, 110, 115, 115, 116, 124, 124, 143, 155, 169, 178, 178, 197, 197, 203, 203, 210, 214, 214, 214, 214, 217, 222, 222, 238, 245, 254, 254, 391, 399, 426, 489, 489, 497, 497, 500, 500, 557, 617, 684, 697], "ζ = 1/2": [17, 17, 34, 48, 48, 69, 69, 80, 80, 94, 105, 105, 116, 116, 124, 124, 126, 141, 148, 178, 179, 179, 195, 195, 203, 203, 207, 213, 213, 214, 214, 217, 225, 225, 239, 245, 253, 253, 387, 404, 424, 489, 489, 497, 497, 500, 500, 557, 617, 684, 697], "ζ = 1": [29, 29, 39, 39, 61, 73, 73, 73, 78, 78, 104, 104, 117, 117, 123, 123, 133, 138, 143, 180, 180, 185, 192, 192, 203, 203, 205, 213, 213, 213, 213, 217, 226, 226, 239, 245, 253, 253, 385, 408, 422, 489, 489, 497, 497, 500, 500, 557, 617, 684, 697]}}, "density_of_states": {"bin_width_cm-1": 40, "percent_of_modes": [0, 9, 17, 11, 9, 9, 8, 7, 4, 4, 4, 3, 7, 4, 0, 0, 0, 1, 3, 1]}, "mean_frequency_cm-1": 268, "mean_frequency_by_element_cm-1": {"Ba": 98, "Zr": 232, "O": 348}, "debye_temperature_of_the_mean_frequency_K": 515, "widest_gap_cm-1": 60, "branch_groups": [{"branches": 48, "range_cm-1": [0, 557], "kinetic_energy_percent": {"O": 56, "Ba": 25, "Zr": 19}}, {"branches": 3, "range_cm-1": [617, 790], "kinetic_energy_percent": {"O": 97}}], "zero_point_energy_meV_per_atom": 49.9, "vibrational_free_energy_meV_per_atom": {"50 K": 50, "100 K": 47, "200 K": 33, "298 K": 9, "600 K": -101, "1000 K": -304}, "vibrational_entropy_J_per_K_mol_atoms": {"50 K": 2.5, "100 K": 8.3, "200 K": 18.6, "298 K": 26.5, "600 K": 42.3, "1000 K": 54.7}, "isochoric_heat_capacity_J_per_K_mol_atoms": {"50 K": 5.3, "100 K": 11.5, "200 K": 18.2, "298 K": 21.1, "600 K": 23.8, "1000 K": 24.5}, "isochoric_specific_heat_at_298_K_J_per_g_K": 0.364, "mean_on_site_force_constant_N_per_m": {"Ba": 95, "Zr": 345, "O": 146}, "rms_displacement_along_one_axis_at_298_K_Å": {"Ba": 0.086, "Zr": 0.057, "O": 0.105}, "rms_displacement_along_one_axis_at_0_K_Å": {"Ba": 0.037, "Zr": 0.032, "O": 0.065}, "rms_displacement_by_axis_at_298_K_Å": {"Ba": {"c": 0.078, "perpendicular to c": 0.089}, "Zr": {"c": 0.061, "perpendicular to c": 0.055}, "O": {"c": 0.101, "perpendicular to c": 0.107}}}, "ground_state": {"method": "r²SCAN", "program": "dft", "energy_above_hull_meV_per_atom": 0, "magnetic_order": "none"}, "notes_on_the_results": {"notes": ["The optical frequencies at Γ are without the shift of the longitudinal modes, which takes none above the highest.", "The zone's boundary is listed only where a wave doubles the cell. The softest mode there has 55% of its kinetic energy on Ba, 30% on Zr and 15% on O, and moves the atoms mostly perpendicular to c."]}, "run_times": {"this_property": ["r²SCAN single point (17 atoms, 128 k-points): 19 s on 4 vCPUs (AMD EPYC).", "r²SCAN single point, 104 runs: from 11 s (17 atoms, 128 k-points) to 1.8 min (68 atoms, 32 k-points) on 16 vCPUs (AMD EPYC), summing to 69 min.", "r²SCAN DFPT permittivity and Born charges with their ground state (17 atoms, 49 k-points, further k-points of its own for the field's response): 11 s on 16 vCPUs (AMD EPYC).", "phonopy, phonon spectrum and thermal properties from given force constants (17 atoms): 5 s on 4 vCPUs (AMD EPYC).", "phonopy, phonon density of states from given force constants (17 atoms): 4 s on 4 vCPUs (AMD EPYC).", "phonopy, phonon dispersion from given force constants (17 atoms): 2 s on 4 vCPUs (AMD EPYC).", "Together these used 18 vCPU-hours."]}}